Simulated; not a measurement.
{"formula": "Y5AgTe4", "space_group": "I4/m", "property": "optical response and colour of a metal", "method": {"name": "r²SCAN+rVV10", "program": "dft", "known_error": "In our tests on 21 metals, its reflectance near 633 nm missed the measured one by 4 percentage points in the median, but by 19 to 28 in copper, TiN and AuAl₂, and in an earlier test by 38 in VN."}, "notes": ["The spectrum is that of independent particles, without local fields or spin–orbit coupling. The free electrons' damping isn't calculated, but taken as 0.1 eV. The transitions between bands are smeared by 0.1 eV, and their lifetimes, which would smooth peaks and dips, are left out.", "A reflectance is a flat surface's at normal incidence, and the colour is that of its mirror reflection in daylight. They and ε are means over polarisations. The film is free-standing and has that mean ε, and the sunlight is AM1.5G. The sphere is far smaller than the wavelength, and a value for a range is a mean over photon energy. The dip is the lowest clear local minimum from 390 to 750 nm, and its place is only rough.", "The lowest plasmon is taken as the first energy at which ε₁ rises through zero with an ε₂ under 2, or under 5 if that zero is sharp. The strongest peak of energy loss can lie far higher. Over 8 eV ε₁ often grazes zero, so the plasmon can be many eV wide, and another zero could have counted. Its energy hasn't been tested against measurement."], "values": {"unscreened_plasma_energy_of_free_electrons_eV": 2.02, "least_unscreened_plasma_energy_over_polarisations_eV": 1.51, "polarisation_of_plasmon_and_onset": "across c", "lowest_plasmon_eV": 15.46, "interband_onset_eV": null, "reflectance_percent": {"450 nm": 26, "550 nm": 31, "633 nm": 41, "650 nm": 41}, "permittivity_at_633_nm": {"ε1": -0.5, "ε2": 8.4}, "dip_in_reflectance": {"wavelength_nm": 480, "reflectance_percent": 23}, "interband_ε2": {"0.5 eV": 41, "0.75 eV": 31, "1 eV": 32, "1.25 eV": 21, "1.5 eV": 11, "2 eV": 8.1, "3 eV": 6.0, "5 eV": 8.2}, "plasmonic_quality_−ε1/ε2_at_633_nm": 0.06, "colour_CIELAB": {"L*": 64, "a*": 8, "b*": 11, "C*": 14}, "sunlight_absorbed_by_an_opaque_piece_percent": 55, "daylight_through_a_10_nm_film_percent": 55, "width_of_hyperbolic_range_eV": 0.0, "absorption_of_a_small_sphere_in_water_um2_per_um3": {"400 to 700 nm": 22, "700 to 1350 nm": 9.8}, "mean_interband_ε2_from_800_to_2500_nm": 26}, "structure": {"cell": {"a": 9.637, "c": 6.136}, "sites": [["Ag", "2a", 0, 0, 0], ["Y", "2b", 0, 0, 0.5], ["Y", "8h", 0.0985, 0.2833, 0], ["Te", "8h", 0.1945, 0.5923, 0]], "relaxed_in": "r²SCAN+rVV10", "starting_structure": "a calculated one from the Alexandria database"}, "ground_state": {"method": "r²SCAN+rVV10", "program": "dft", "energy_above_hull_meV_per_atom": 21, "magnetic_order": "none"}, "notes_on_the_results": {"notes": ["The free electrons' plasma energy is 2.02 eV (2.2 across c and 1.5 along c). The plasmon is given for light polarised across c, where the crystal conducts best. That polarisation's ε₁ first rises through zero at 0.62 eV, but with an ε₂ of 40 that is too damped to count as a plasmon. The lowest zero that is sharp, or has little loss, is the plasmon at 15.46 eV.", "Up to 8 eV, the mean ε₂ of the transitions between bands has local peaks of 6.1 at 3.0 eV and 9.3 at 5.6 eV. For light polarised across c, the ε₂ of the transitions between bands is already over 1 at 0.3 eV, the lowest energy that is looked at, so no onset is given. A clear window, in which it stays under 1 just above the plasmon, is looked for only where the plasmon lies under 5 eV.", "At 633 nm, by axis, ε is −1.2 + 8.4i across c and 0.82 + 8.4i along c. Depending on the polarisation, it reflects 43% across c and 37% along c, a contrast of 5 points by the unrounded values.", "Between 0.5 and 5 eV, a small sphere of it in water absorbs with its most prominent peak at 2.17 eV, where its cross-section for each volume is 27 μm² per μm³ and ε is −0.50 + 6.5i for the polarisation that absorbs most. By 5 eV that cross-section has risen further, to 37. The sphere's plasmon needs ε₁ near −3.5 and a small ε₂.", "From 1.67 eV to 2.23 eV, ε₁ is negative for one polarisation and positive for another, and that is the widest of several such stretches. But to count as hyperbolic it has to be larger in size than ε₂ in both, and no such range is 0.05 eV wide. Within that stretch it comes nearest at 1.84 eV, where ε is −1.6 + 9.1i across c and 1.2 + 8.8i along c."]}, "run_times": {"this_property": ["r²SCAN+rVV10 single point with independent-particle optics (10 atoms, 256 k-points, 128-point k-mesh for the optics, 173 bands, k·p interpolation between the k-points): 32 s on 16 vCPUs (AMD EPYC)."]}}